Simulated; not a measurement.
{"formula": "TiCo2", "space_group": "Fd-3m", "property": "magnetic moments under pressure", "method": {"name": "r²SCAN, from cells of slightly less and more volume with the shape and atoms relaxed, at 0 K", "program": "dft", "known_error": "In our tests of r²SCAN on three strongly magnetic metals, the net moment's fall with pressure was within 12% of the measured one in two of them, but three times too small in YFe₂, and in 29 crystals whose d ln m/d ln V was 1 or more, another meta-GGA found no magnetic order in half, and typically differed by a factor of two in the rest."}, "notes": ["The remaining notes are on the crystal's structure and ground state.", "r²SCAN puts the magnetic metals Cr, Fe and Co too low in energy beside many of their compounds, so one that has been made can seem unstable, most of all where that element is among its competing phases.", "r²SCAN can give a metal moments that are too large, or that the real one lacks, and can choose the wrong order."], "structure": {"origin_choice": 2, "cell": {"a": 6.687}, "sites": [["Ti", "8a", 0.125, 0.125, 0.125], ["Co", "16d", 0.5, 0.5, 0.5]], "relaxed_in": "r²SCAN", "starting_structure": "a measured one from the Crystallography Open Database"}, "values": {"log_moment_slope_with_log_volume": 1.7, "hydrostatic_bulk_modulus_GPa": 180}, "ground_state": {"method": "r²SCAN", "program": "dft", "energy_above_hull_meV_per_atom": 48, "magnetic_order": "ferrimagnetic"}, "notes_on_the_results": {"notes": ["With 2% less and more volume (steps of 0.02 in ln V), and the shape and atoms relaxed, in the same magnetic order, the pressure changes by +3.77 and −3.45 GPa, which is a bulk modulus of 180 GPa.", "The integral of the spin density's size, which is 1.37 μB per atom, changes by −3.42% when squeezed and by +3.37% when stretched, so d ln m/d ln V is 1.70. The net moment changes by −0.017 and +0.011 μB per formula unit."]}, "run_times": {"this_property": ["r²SCAN relaxation in a fixed cell, 3 runs (6 atoms, 11×11×11 k-mesh, spin-polarised, 1 step): 12 to 16 s each on 16 vCPUs, summing to 44 s."]}}